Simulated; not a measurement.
{"material": "monolayer MoTe₂ on Re(0001)", "family": "contacts to monolayer semiconductors", "design": {"channel": "MoTe2", "contact": "Re", "face": null}, "system": "monolayer MoTe₂ on Re(0001)", "channel": "MoTe₂", "contact": "Re", "contact_structure": "hcp", "contact_face": "(0001)", "method": "One unstrained sheet on a slab of the contact, relaxed in r²SCAN+rVV10 by our DFT code, with 0.1 eV of Gaussian smearing, from a structure that the learned potential PET-MAD had chosen and relaxed. The free sheet's HSE06 band edges, with spin–orbit shifts from r²SCAN in VASP, are placed by the electrostatic potential at the sheet's innermost atoms. The values are the cells' weighted mean.", "check_against_measurements": {"summary": "Against published spectra of 18 monolayers on clean conductors (such as those of Bruix et al.), hole barriers were 0.20 eV off (root mean square, and 0.64 at worst), and the change from one channel to another 0.13 eV off, while three monolayer transistors' electron barriers (Xing et al. and Liu et al.) were 0.16 to 0.63 eV under the calculated ones. The change from one contact to another is much less sure: in those spectra it was 0.23 eV off, no better than predicting no change (0.20), and in devices, mostly of thicker flakes that were calculated as one sheet, it was 0.34 eV off against 0.42, a gain that rests on one laboratory's series, with only 5 of 14 large calculated changes measured at half their size or more. One more measured contact gave no result, as its relaxation didn't settle. A later comparison, with one spectrum each of MoSSe, WSSe, PtTe₂, phosphorene, arsenene and PbI₂ (such as that of Sakano et al.), was worse: their hole barriers were 0.38 eV off (0.73 for phosphorene), and a change of channel 0.41 eV, against 0.73 for predicting none. Beyond those, only the dichalcogenides of Mo and W, PtSe₂, InSe and GaSe were compared. The other properties, the metallic compounds and most of the other contacts weren't.", "properties": {"electron barrier": {"bar": "missed, with an error of 0.23 eV in a change of contact in spectra, against 0.20 for predicting no change, though it met the bar in devices and, over all the spectra, for a change of channel", "least_change_taken_as_resolved": "0.45 eV"}, "hole barrier": {"bar": "missed, with an error of 0.23 eV in a change of contact in spectra, against 0.20 for predicting no change, though it met the bar in devices and, over all the spectra, for a change of channel", "least_change_taken_as_resolved": "0.45 eV"}}, "failed": {"a barrier's change between two contacts, against spectra": "an error in a change of 0.23 eV, against a bar of 0.40 and 0.20 for predicting no change, though it beat that against devices"}}, "limits": "This is an ideal, clean and static contact to an undoped sheet, unlike a metal that is evaporated straight onto one. The free sheet's edges are moved rigidly, which leaves out the contact's screening of the gap and the mixing of their states. Barriers read from transistors can be far lower. Only pure Fe, Co and Ni have spin, and no charge density wave is looked for, though a contact's free top layer can relax into one. The sheet can shift one thin slab's work function by up to about 0.3 eV.", "caution": "Some of these results are doubtful; see the notes after them.", "definitions": "The electron barrier is the sheet's conduction edge less the Fermi level, and the hole barrier the Fermi level less its valence edge. The spacing is between the two facing planes of atoms. The work of separation parts the two without letting either relax.", "free_sheet": {"structure": "2H", "lattice_A": [3.539, 3.539], "ionisation_energy_eV": 5.079, "electron_affinity_eV": 3.703}, "values": {"electron_barrier_eV": 0.59, "hole_barrier_eV": 0.786, "work_function_of_slab_underside_eV": 5.177, "vacuum_level_change_on_adding_sheet_eV": -0.953, "rigid_work_of_separation_J_per_m2": 1.327, "spacing_between_outer_planes_A": 2.649}, "cells": [{"contact_thickness": "4 planes", "contact_strains": [-0.0177, -0.0177], "area_A2": 75.92, "weight": 0.5, "values": {"electron_barrier_eV": 0.594, "hole_barrier_eV": 0.782, "work_function_of_slab_underside_eV": 5.183, "vacuum_level_change_on_adding_sheet_eV": -0.959, "rigid_work_of_separation_J_per_m2": 1.366, "spacing_between_outer_planes_A": 2.638}, "largest_force_eV_per_A": 0.019, "structure_from_learned_potential": {"cell_A": [[-1.769, 9.194, 0.0], [-7.078, -6.129, 0.0], [0.0, 0.0, 26.9]], "symbols": ["Mo", "Te", "Te", "Mo", "Te", "Te", "Mo", "Te", "Te", "Mo", "Te", "Te", "Mo", "Te", "Te", "Mo", "Te", "Te", "Mo", "Te", "Te", "Re", "Re", "Re", "Re", "Re", "Re", "Re", "Re", "Re", "Re", "Re", "Re", "Re", "Re", "Re", "Re", "Re", "Re", "Re", "Re", "Re", "Re", "Re", "Re", "Re", "Re", "Re", "Re", "Re", "Re", "Re", "Re", "Re", "Re", "Re", "Re", "Re", "Re", "Re", "Re", "Re", "Re", "Re", "Re", "Re", "Re", "Re", "Re"], "positions_A": [[-9.133, -2.562, 18.06], [-9.089, -0.533, 19.87], [-9.113, -0.483, 16.23], [-10.867, 0.514, 18.139], [-10.89, 2.569, 19.898], [-10.956, 2.554, 16.345], [-7.355, 0.547, 18.082], [-7.364, 2.55, 19.888], [-7.362, 2.55, 16.123], [-9.103, 3.548, 18.078], [-9.168, 5.584, 19.873], [-9.11, 5.587, 16.226], [-3.845, 0.538, 18.141], [-3.832, 2.597, 19.873], [-3.861, 2.551, 16.226], [-5.633, 3.557, 18.08], [-5.584, 5.597, 19.894], [-5.57, 5.662, 16.351], [-7.383, 6.609, 18.141], [-7.382, 8.682, 19.9], [-7.338, 8.637, 16.348], [-0.003, -0.018, 13.603], [-0.892, 4.606, 13.617], [-1.758, 2.039, 13.615], [-2.63, -0.529, 13.693], [-3.564, -3.081, 13.694], [-2.657, 6.613, 13.633], [-3.548, 4.071, 13.616], [-4.402, 1.539, 13.635], [-5.306, -0.995, 13.694], [-6.214, -3.564, 13.636], [-6.207, 3.582, 13.605], [-7.064, 1.024, 13.605], [-1.18, -1.022, 11.475], [-2.064, 3.576, 11.475], [-2.949, 1.022, 11.475], [-3.834, -1.532, 11.475], [-4.718, -4.086, 11.475], [-3.834, 5.619, 11.475], [-4.718, 3.065, 11.475], [-5.603, 0.511, 11.475], [-6.488, -2.043, 11.475], [-0.295, 1.532, 11.475], [-7.372, 2.554, 11.475], [-1.18, 6.129, 11.475], [0.0, 0.0, 9.163], [-0.885, 4.597, 9.163], [-1.769, 2.043, 9.163], [-2.654, -0.511, 9.163], [-3.539, -3.065, 9.163], [-2.654, 6.64, 9.163], [-3.539, 4.086, 9.163], [-4.424, 1.532, 9.163], [-5.308, -1.022, 9.163], [-6.193, -3.576, 9.163], [-6.193, 3.576, 9.163], [-7.078, 1.022, 9.163], [-1.18, -1.022, 7.0], [-2.064, 3.576, 7.0], [-2.949, 1.022, 7.0], [-3.834, -1.532, 7.0], [-4.718, -4.086, 7.0], [-3.834, 5.619, 7.0], [-4.718, 3.065, 7.0], [-5.603, 0.511, 7.0], [-6.488, -2.043, 7.0], [-0.295, 1.532, 7.0], [-7.372, 2.554, 7.0], [-1.18, 6.129, 7.0]]}, "structure_after_dft": {"cell_A": [[-1.769, 9.194, 0.0], [-7.078, -6.129, 0.0], [0.0, 0.0, 26.9]], "symbols": ["Mo", "Te", "Te", "Mo", "Te", "Te", "Mo", "Te", "Te", "Mo", "Te", "Te", "Mo", "Te", "Te", "Mo", "Te", "Te", "Mo", "Te", "Te", "Re", "Re", "Re", "Re", "Re", "Re", "Re", "Re", "Re", "Re", "Re", "Re", "Re", "Re", "Re", "Re", "Re", "Re", "Re", "Re", "Re", "Re", "Re", "Re", "Re", "Re", "Re", "Re", "Re", "Re", "Re", "Re", "Re", "Re", "Re", "Re", "Re", "Re", "Re", "Re", "Re", "Re", "Re", "Re", "Re", "Re", "Re", "Re"], "positions_A": [[-9.134, -2.559, 18.024], [-9.1, -0.54, 19.847], [-9.139, -0.505, 16.19], [-10.876, 0.494, 18.098], [-10.894, 2.557, 19.865], [-10.963, 2.542, 16.306], [-7.366, 0.489, 18.031], [-7.364, 2.549, 19.801], [-7.363, 2.548, 16.213], [-9.147, 3.578, 18.029], [-9.171, 5.596, 19.846], [-9.119, 5.614, 16.194], [-3.829, 0.534, 18.099], [-3.821, 2.59, 19.847], [-3.832, 2.538, 16.191], [-5.579, 3.578, 18.031], [-5.59, 5.602, 19.866], [-5.571, 5.669, 16.306], [-7.386, 6.618, 18.1], [-7.376, 8.682, 19.867], [-7.329, 8.63, 16.307], [0.012, -0.024, 13.587], [-0.879, 4.607, 13.598], [-1.765, 2.033, 13.598], [-2.627, -0.526, 13.629], [-3.565, -3.081, 13.628], [-2.639, 6.615, 13.611], [-3.549, 4.086, 13.598], [-4.409, 1.558, 13.612], [-5.309, -0.991, 13.629], [-6.223, -3.576, 13.612], [-6.22, 3.577, 13.588], [-7.063, 1.045, 13.588], [-1.18, -1.022, 11.498], [-2.064, 3.576, 11.498], [-2.949, 1.022, 11.498], [-3.834, -1.532, 11.498], [-4.718, -4.086, 11.498], [-3.834, 5.619, 11.498], [-4.718, 3.065, 11.498], [-5.603, 0.511, 11.498], [-6.488, -2.043, 11.498], [-0.295, 1.532, 11.498], [-7.372, 2.554, 11.498], [-1.18, 6.129, 11.498], [0.0, 0.0, 9.146], [-0.885, 4.597, 9.146], [-1.769, 2.043, 9.146], [-2.654, -0.511, 9.146], [-3.539, -3.065, 9.146], [-2.654, 6.64, 9.146], [-3.539, 4.086, 9.146], [-4.424, 1.532, 9.146], [-5.308, -1.022, 9.146], [-6.193, -3.576, 9.146], [-6.193, 3.576, 9.146], [-7.078, 1.022, 9.146], [-1.18, -1.022, 7.04], [-2.064, 3.576, 7.04], [-2.949, 1.022, 7.04], [-3.834, -1.532, 7.04], [-4.718, -4.086, 7.04], [-3.834, 5.619, 7.04], [-4.718, 3.065, 7.04], [-5.603, 0.511, 7.04], [-6.488, -2.043, 7.04], [-0.295, 1.532, 7.04], [-7.372, 2.554, 7.04], [-1.18, 6.129, 7.04]]}}, {"contact_thickness": "5 planes", "contact_strains": [-0.0177, -0.0177], "area_A2": 75.92, "weight": 0.5, "values": {"electron_barrier_eV": 0.586, "hole_barrier_eV": 0.79, "work_function_of_slab_underside_eV": 5.171, "vacuum_level_change_on_adding_sheet_eV": -0.948, "rigid_work_of_separation_J_per_m2": 1.287, "spacing_between_outer_planes_A": 2.66}, "largest_force_eV_per_A": 0.033, "structure_from_learned_potential": {"cell_A": [[-1.769, 9.194, 0.0], [-7.078, -6.129, 0.0], [0.0, 0.0, 29.166]], "symbols": ["Mo", "Te", "Te", "Mo", "Te", "Te", "Mo", "Te", "Te", "Mo", "Te", "Te", "Mo", "Te", "Te", "Mo", "Te", "Te", "Mo", "Te", "Te", "Re", "Re", "Re", "Re", "Re", "Re", "Re", "Re", "Re", "Re", "Re", "Re", "Re", "Re", "Re", "Re", "Re", "Re", "Re", "Re", "Re", "Re", "Re", "Re", "Re", "Re", "Re", "Re", "Re", "Re", "Re", "Re", "Re", "Re", "Re", "Re", "Re", "Re", "Re", "Re", "Re", "Re", "Re", "Re", "Re", "Re", "Re", "Re", "Re", "Re", "Re", "Re", "Re", "Re", "Re", "Re", "Re", "Re", "Re", "Re"], "positions_A": [[-13.522, 0.008, 20.404], [-13.545, 2.06, 22.163], [-13.611, 2.045, 18.608], [-15.345, 3.095, 20.406], [-15.333, 5.153, 22.138], [-15.362, 5.108, 18.49], [-11.76, 3.039, 20.343], [-11.823, 5.076, 22.136], [-11.764, 5.08, 18.493], [-13.558, 6.126, 20.324], [-13.512, 8.154, 22.135], [-13.537, 8.204, 18.496], [-8.285, 3.049, 20.344], [-8.238, 5.089, 22.16], [-8.224, 5.155, 18.616], [-10.036, 6.103, 20.407], [-10.035, 8.175, 22.166], [-9.992, 8.129, 18.613], [-11.778, 9.232, 20.347], [-11.788, 11.237, 22.152], [-11.786, 11.236, 18.391], [-0.014, 0.007, 15.865], [-0.884, 4.624, 15.956], [-1.791, 2.056, 15.897], [-2.658, -0.528, 15.863], [-3.544, -3.092, 15.894], [-2.641, 6.642, 15.865], [-3.547, 4.096, 15.878], [-4.412, 1.528, 15.876], [-5.285, -1.04, 15.954], [-6.219, -3.592, 15.956], [-6.203, 3.56, 15.878], [-7.057, 1.028, 15.896], [-1.18, -1.022, 13.734], [-2.064, 3.576, 13.734], [-2.949, 1.022, 13.734], [-3.834, -1.532, 13.734], [-4.718, -4.086, 13.734], [-3.834, 5.619, 13.734], [-4.718, 3.065, 13.734], [-5.603, 0.511, 13.734], [-6.488, -2.043, 13.734], [-0.295, 1.532, 13.734], [-7.372, 2.554, 13.734], [-1.18, 6.129, 13.734], [0.0, 0.0, 11.447], [-0.885, 4.597, 11.447], [-1.769, 2.043, 11.447], [-2.654, -0.511, 11.447], [-3.539, -3.065, 11.447], [-2.654, 6.64, 11.447], [-3.539, 4.086, 11.447], [-4.424, 1.532, 11.447], [-5.308, -1.022, 11.447], [-6.193, -3.576, 11.447], [-6.193, 3.576, 11.447], [-7.078, 1.022, 11.447], [-1.18, -1.022, 9.165], [-2.064, 3.576, 9.165], [-2.949, 1.022, 9.165], [-3.834, -1.532, 9.165], [-4.718, -4.086, 9.165], [-3.834, 5.619, 9.165], [-4.718, 3.065, 9.165], [-5.603, 0.511, 9.165], [-6.488, -2.043, 9.165], [-0.295, 1.532, 9.165], [-7.372, 2.554, 9.165], [-1.18, 6.129, 9.165], [0.0, 0.0, 7.0], [-0.885, 4.597, 7.0], [-1.769, 2.043, 7.0], [-2.654, -0.511, 7.0], [-3.539, -3.065, 7.0], [-2.654, 6.64, 7.0], [-3.539, 4.086, 7.0], [-4.424, 1.532, 7.0], [-5.308, -1.022, 7.0], [-6.193, -3.576, 7.0], [-6.193, 3.576, 7.0], [-7.078, 1.022, 7.0]]}, "structure_after_dft": {"cell_A": [[-1.769, 9.194, 0.0], [-7.078, -6.129, 0.0], [0.0, 0.0, 29.166]], "symbols": ["Mo", "Te", "Te", "Mo", "Te", "Te", "Mo", "Te", "Te", "Mo", "Te", "Te", "Mo", "Te", "Te", "Mo", "Te", "Te", "Mo", "Te", "Te", "Re", "Re", "Re", "Re", "Re", "Re", "Re", "Re", "Re", "Re", "Re", "Re", "Re", "Re", "Re", "Re", "Re", "Re", "Re", "Re", "Re", "Re", "Re", "Re", "Re", "Re", "Re", "Re", "Re", "Re", "Re", "Re", "Re", "Re", "Re", "Re", "Re", "Re", "Re", "Re", "Re", "Re", "Re", "Re", "Re", "Re", "Re", "Re", "Re", "Re", "Re", "Re", "Re", "Re", "Re", "Re", "Re", "Re", "Re", "Re"], "positions_A": [[-13.532, -0.004, 20.401], [-13.549, 2.054, 22.171], [-13.622, 2.037, 18.608], [-15.337, 3.085, 20.401], [-15.323, 5.146, 22.143], [-15.341, 5.094, 18.491], [-11.803, 3.068, 20.328], [-11.826, 5.089, 22.142], [-11.769, 5.1, 18.494], [-13.558, 6.127, 20.318], [-13.524, 8.146, 22.142], [-13.559, 8.187, 18.491], [-8.236, 3.072, 20.329], [-8.242, 5.092, 22.171], [-8.221, 5.164, 18.611], [-10.032, 6.11, 20.402], [-10.034, 8.173, 22.172], [-9.982, 8.118, 18.61], [-11.785, 9.176, 20.329], [-11.788, 11.235, 22.101], [-11.786, 11.236, 18.484], [-0.034, 0.004, 15.858], [-0.885, 4.636, 15.913], [-1.81, 2.042, 15.89], [-2.641, -0.542, 15.857], [-3.517, -3.098, 15.89], [-2.634, 6.668, 15.858], [-3.532, 4.098, 15.865], [-4.418, 1.522, 15.864], [-5.274, -1.041, 15.912], [-6.226, -3.596, 15.914], [-6.205, 3.576, 15.865], [-7.059, 1.057, 15.89], [-1.18, -1.022, 13.733], [-2.064, 3.576, 13.733], [-2.949, 1.022, 13.733], [-3.834, -1.532, 13.733], [-4.718, -4.086, 13.733], [-3.834, 5.619, 13.733], [-4.718, 3.065, 13.733], [-5.603, 0.511, 13.733], [-6.488, -2.043, 13.733], [-0.295, 1.532, 13.733], [-7.372, 2.554, 13.733], [-1.18, 6.129, 13.733], [0.0, 0.0, 11.444], [-0.885, 4.597, 11.444], [-1.769, 2.043, 11.444], [-2.654, -0.511, 11.444], [-3.539, -3.065, 11.444], [-2.654, 6.64, 11.444], [-3.539, 4.086, 11.444], [-4.424, 1.532, 11.444], [-5.308, -1.022, 11.444], [-6.193, -3.576, 11.444], [-6.193, 3.576, 11.444], [-7.078, 1.022, 11.444], [-1.18, -1.022, 9.162], [-2.064, 3.576, 9.162], [-2.949, 1.022, 9.162], [-3.834, -1.532, 9.162], [-4.718, -4.086, 9.162], [-3.834, 5.619, 9.162], [-4.718, 3.065, 9.162], [-5.603, 0.511, 9.162], [-6.488, -2.043, 9.162], [-0.295, 1.532, 9.162], [-7.372, 2.554, 9.162], [-1.18, 6.129, 9.162], [0.0, 0.0, 7.014], [-0.885, 4.597, 7.014], [-1.769, 2.043, 7.014], [-2.654, -0.511, 7.014], [-3.539, -3.065, 7.014], [-2.654, 6.64, 7.014], [-3.539, 4.086, 7.014], [-4.424, 1.532, 7.014], [-5.308, -1.022, 7.014], [-6.193, -3.576, 7.014], [-6.193, 3.576, 7.014], [-7.078, 1.022, 7.014]]}}], "notes_on_the_results": {"notes": ["the sheet is chemically bound, by over 1 J/m², so mixed states may lie in its gap, and the barriers only say where the free sheet's edges would lie"]}, "run_times": ["starting structure from the learned potential PET-MAD, 2 runs (69 to 81 atoms): 41 to 42 s each on 16 vCPUs (Intel Xeon).", "r²SCAN+rVV10 relaxation in our DFT code, 2 runs (69 to 81 atoms): 317 to 432 s each on 16 vCPUs (AMD EPYC).", "r²SCAN+rVV10 single point in our DFT code, 2 runs (69 to 81 atoms): 122 to 158 s each on 60 vCPUs (AMD EPYC).", "r²SCAN+rVV10 single points on the whole and its two parts in our DFT code, 2 runs (69 to 81 atoms): 142 to 179 s each on 16 vCPUs (AMD EPYC)."]}